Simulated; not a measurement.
{"property": "formation energy and charge levels of a defect in a 2D semiconductor or insulator", "host": "monolayer h-BN (honeycomb)", "formula": "BN", "defect": "Hg on a site of B", "symbol": "Hg_B", "series": ["Atoms on a site of B, in monolayer h-BN, with what is put in changing", "Monolayers with Hg on the site of a cation, with the host changing"], "method": "Plane-wave PAW DFT in our DFT code, on a free-standing monolayer that repeats only in its plane, with no symmetry and no vibrations. r²SCAN+rVV10 made 79 rough relaxations in a cell of 50 sites at one k-point, from different sites, remade bonds, random moves and net spins, and from the lowest neutral shapes among 120 relaxations in a learned potential. The search had no starts from the learned potential PET-MAD. In 3,051 other cases its starts gave a neutral form over 0.1 eV (4% of a typical gap) below the other first starts' in 1.0%, and such a form of another defect in 2.4%. That test covered only neutral states. r²SCAN+rVV10 relaxed the lowest few at each charge in the main cell of 162 sites at Γ, and HSE06, which has no dispersion here, relaxed the lowest few of those, and each charge's shape at the next. r²SCAN+rVV10 also tried HSE06's lowest. rev-vdW-DF2 relaxed only r²SCAN+rVV10's lowest, or failing that HSE06's. Each of these three functionals has its own lattice, which is held. Forces were brought under 0.025 eV/Å. The charges from −2 to +2 were tried. The screened hybrid is a single point on HSE06's structure. It is r²SCAN with a share of exact exchange that follows the sheet's calculated screening, from 18% at short range to 100% at long range. Spin–orbit coupling is only in the values that name it, which are single points with any moment along the normal. Each listed charge's lowest state in the main cell was tested by our DFT code's search for lower electronic states. A charged cell is corrected to a lone defect by our own form of the dielectric-slab correction (after Komsa and others, Phys. Rev. X 4, 031044), with r²SCAN+rVV10's static polarisabilities and the far atoms' potentials.", "lab_check_and_known_error": "This kind missed its lab check for levels, sites and ionisation energies, and passed it for the type of doping. The levels were measured by tunnelling in Mo and W dichalcogenides on substrates, while these sheets are free, and are themselves uncertain by 0.1 to 0.35 eV. With spin–orbit shifts added, HSE06's one-electron levels missed 21 measured depths by 0.30 eV on average (14% of the gap, against a mark of 10%), mostly by being shallower, and ordered 87% of clearly different pairs rightly. Its charge transition levels missed 12 by 0.29 eV (15%), the screened hybrid's by 0.27 (14%), and both ordered only 55% rightly. HSE06 had the measured type of doping in 24 of 26 cases, and the site, shape or spin in 10 of 14, some of them measured on thicker crystals, and two hosts' ionisation energies missed by 3% on average. Before doubtful measurements were set aside those were 25 of 29, 10 of 15 and, for three hosts, 6%. No formation energy was checked against a measurement. In r²SCAN+rVV10, and mostly in Mo and W dichalcogenides, a cell about twice as large moved formation energies and levels by 0.02 eV on average (under 1% of the mean energy or gap), though a shallow carrier's can move by 0.2. In that functional VASP repeated 49 formation energies to 0.02 eV on average (0.7% of their mean size), and 99 levels to under 0.01 eV (0.3% of the gap). In 59 cases from across this kind, a search with three times the starts found an HSE06 state that was over 0.1 eV lower (4% of a typical gap) at 10 of 195 charges, by up to 0.85 eV, though at none in a Mo or W dichalcogenide.", "definitions": "A defect counts as named while its guests stay near their sites and no other atom leaves its own by most of a bond. Other defects of the same atoms, such as swaps, weren't searched in full. Charge transition levels are thermodynamic, between the lowest shapes and spins found at each charge, and include the weakly screened energy of charging a sheet in vacuum. Of the band gaps, only the screened hybrid's and G₀W₀'s have that energy too, so a level just beyond another method's edge (a negative depth) can be inside a free sheet's gap. The screened hybrid's depths can be a few tenths of an eV too large, as its gap is mostly wider than G₀W₀'s and lacks spin–orbit coupling. A substrate or a dielectric would narrow the gap, and make donors and acceptors shallower. A carrier spreads over the cell if its mean weight on the outer half of the atoms is over 60% of that on all. A charge that is only such a carrier isn't counted, and a method that doesn't hold a charge has no value for its levels. A defect that is positive at mid-gap acts as a donor, and one that is negative as an acceptor, while a neutral one may still be a deep trap. There two charges are given where a level lies within 0.1 eV, and a neutral defect's spread carrier counts as given up. The screening length is 2π times the in-plane polarisability. One-electron levels are Kohn–Sham eigenvalues above that method's valence band, aligned by the far atoms with no charge correction. They're among the ten bands on either side of the last filled one, less those that spread over the cell. Without spin or spin–orbit coupling each holds two electrons. HSE06's solid reservoirs have r²SCAN+rVV10's cells, which are scaled to its own minimum unless they hold layers, chains or molecules, or are mercury. In a limit that is rich in one of the host's elements, the monolayer sets the other's, and no further compound is considered. A method in which the monolayer is unstable against its elements has no such limits. Heights count from the bent sheet, and nearest atoms are in Å from the defect's middle, with z along the normal. Moments are Hirshfeld's. A small v is a vacancy.", "notes": ["The bottom of this sheet's conduction band is a weakly bound state near the vacuum level, so depths from it are less sure.", "Hg_B(+1) bends or strains the whole cell, so its energy depends on the cell's size.", "Hg_B(-1) bends or strains the whole cell, so its energy depends on the cell's size.", "Hg_B(-2) bends or strains the whole cell, so its energy depends on the cell's size.", "At the charge +2, HSE06 didn't hold a further hole at the defect.", "In HSE06 the charge +1 is stable over less than 0.15 eV, which is within the method's error."], "host_values": {"lattice_constants_Å": {"HSE06": [2.495], "r²SCAN+rVV10": [2.499], "rev-vdW-DF2": [2.509]}, "bonds_in_HSE06_Å": {"B–N": [1.44]}, "band_gap_eV": {"HSE06": 5.67, "screened hybrid": 7.72, "r²SCAN+rVV10": 5.21, "rev-vdW-DF2": 4.36, "r²SCAN+rVV10 with spin–orbit coupling": 5.21, "G₀W₀ from r²SCAN, on HSE06's structure": 7.34}, "valence_band_from_the_vacuum_eV": {"HSE06": -6.57, "screened hybrid": -7.85, "r²SCAN+rVV10": -6.04, "rev-vdW-DF2": -5.97, "r²SCAN+rVV10 with spin–orbit coupling": -6.04}, "static_screening_length_in_r²SCAN+rVV10_Å": 8.6, "formation_energy_eV_per_formula_unit": {"HSE06": -2.67, "r²SCAN+rVV10": -2.69, "rev-vdW-DF2": -2.55}}, "formation_energy_when_neutral_eV": {"caution": "Some of these results are doubtful; see the notes after them.", "from solid Hg (R-3m) and α-B": {"HSE06": 9.96, "r²SCAN+rVV10": 9.83, "rev-vdW-DF2": 9.43}, "on the two limits": "They are lower bounds, since a guest's own compounds with the host's elements may form first, which can raise them by several eV.", "B-rich, with Hg from solid Hg (R-3m)": {"HSE06": 9.96, "r²SCAN+rVV10": 9.83, "rev-vdW-DF2": 9.43}, "N-rich, with Hg from solid Hg (R-3m)": {"HSE06": 7.29, "r²SCAN+rVV10": 7.14, "rev-vdW-DF2": 6.88}, "notes_on_the_results": {"caution": ["The defect bends or strains the whole cell, so its energies depend on the cell's size, and a substrate would change them."]}}, "charge_with_the_Fermi_level_at_mid_gap": {"HSE06": "-1", "screened hybrid": "-1", "r²SCAN+rVV10": "-1", "rev-vdW-DF2": "-1"}, "charges_stable_within_the_gap": {"HSE06": [1, 0, -1], "screened hybrid": [1, 0, -1, -2]}, "charge_transition_levels": [{"transition": "(+1/0)", "from_the_vacuum_eV": {"HSE06": -6.49, "screened hybrid": -6.58, "r²SCAN+rVV10": -6.3, "rev-vdW-DF2": -6.36, "r²SCAN+rVV10 with spin–orbit coupling": -6.32}, "above_the_valence_band_eV": {"HSE06": 0.08, "screened hybrid": 1.26, "r²SCAN+rVV10": -0.26, "rev-vdW-DF2": -0.38, "r²SCAN+rVV10 with spin–orbit coupling": -0.28}, "below_the_conduction_band_eV": {"HSE06": 5.59, "screened hybrid": 6.46, "r²SCAN+rVV10": 5.47, "rev-vdW-DF2": 4.75, "r²SCAN+rVV10 with spin–orbit coupling": 5.49}}, {"transition": "(0/-1)", "from_the_vacuum_eV": {"HSE06": -4.18, "screened hybrid": -4.21, "r²SCAN+rVV10": -3.98, "rev-vdW-DF2": -4.17, "r²SCAN+rVV10 with spin–orbit coupling": -3.98}, "above_the_valence_band_eV": {"HSE06": 2.38, "screened hybrid": 3.64, "r²SCAN+rVV10": 2.06, "rev-vdW-DF2": 1.8, "r²SCAN+rVV10 with spin–orbit coupling": 2.06}, "below_the_conduction_band_eV": {"HSE06": 3.28, "screened hybrid": 4.08, "r²SCAN+rVV10": 3.15, "rev-vdW-DF2": 2.56, "r²SCAN+rVV10 with spin–orbit coupling": 3.14}}, {"transition": "(-1/-2)", "caution": "Some of these results are doubtful; see the notes after them.", "from_the_vacuum_eV": {"HSE06": -0.55, "screened hybrid": -0.7, "r²SCAN+rVV10": -0.76, "rev-vdW-DF2": -0.88, "r²SCAN+rVV10 with spin–orbit coupling": -0.71}, "above_the_valence_band_eV": {"HSE06": 6.02, "screened hybrid": 7.15, "r²SCAN+rVV10": 5.28, "rev-vdW-DF2": 5.09, "r²SCAN+rVV10 with spin–orbit coupling": 5.33}, "below_the_conduction_band_eV": {"HSE06": -0.35, "screened hybrid": 0.57, "r²SCAN+rVV10": -0.08, "rev-vdW-DF2": -0.73, "r²SCAN+rVV10 with spin–orbit coupling": -0.13}, "notes_on_the_results": {"caution": ["In HSE06 and rev-vdW-DF2 electrons reach far into the cell's vacuum, so that state may not be bound."]}}], "agreement_of_the_methods": "HSE06, r²SCAN+rVV10 and rev-vdW-DF2 agree on the sign of the formation energy from the elements, and span 0.53 eV, or 5% of the largest. HSE06, screened hybrid, r²SCAN+rVV10 and rev-vdW-DF2 agree on its charge at mid-gap. From the vacuum, the 4 functionals' (+1/0) levels span 0.28 eV, or 5% of HSE06's gap. From the vacuum, the 4 functionals' (0/-1) levels span 0.23 eV, or 4% of HSE06's gap. From the vacuum, the 4 functionals' (-1/-2) levels span 0.33 eV, or 6% of HSE06's gap.", "states": [{"charge": 1, "method": "HSE06", "net_spin_μB": 2, "structure": "One Hg lies 1.55 Å along the normal from a site of B, with 3 N at 2.13 Å. The sheet bends by 0.9 Å across the cell.", "largest_moments_μB": ["N 0.45", "N 0.45", "N 0.44", "Hg 0.18"], "Bader_charges_e": ["Hg +0.99"], "one_electron_levels_in_the_gap_eV": {"HSE06": ["1.41: up, empty, 69% on Hg, 25% on N, 6% on B", "5.51 (×2): up, empty, 57% on B, 30% on N, 13% on Hg", "5.62: up, empty, 76% on B, 23% on N", "0.89 (×2): down, empty, 77% on N, 13% on B, 10% on Hg", "1.74: down, empty, 69% on Hg, 25% on N, 6% on B", "5.59 (×3): down, empty, 63% on B, 29% on N, 7% on Hg"], "r²SCAN+rVV10 with spin–orbit coupling": ["0.16: empty", "0.32: empty", "0.77: empty", "1.13: empty", "4.90: empty", "4.94 (×2): empty", "4.97 (×2): empty", "5.01: empty", "5.18 (×2): empty"]}, "charge_correction_eV": 0.95, "nearest_atoms": ["Hg 0.00 0.00 2.44", "N 1.49 -0.86 1.19", "N 0.00 1.72 1.19", "N -1.49 -0.86 1.19", "B 2.57 0.00 0.76", "B -1.29 2.23 0.76", "B 1.28 -2.23 0.76", "B 1.29 2.23 0.76", "B -2.57 0.00 0.76", "B -1.29 -2.23 0.77", "N 2.50 1.45 0.69", "N -2.50 1.45 0.69", "N 0.00 -2.89 0.69"], "next_states_found": [{"higher_by_eV": {"HSE06": 0.2}, "net_spin_μB": 0, "structure": "One Hg lies 1.59 Å along the normal and 0.07 Å sideways from a site of B, with 3 N at 2.08 and 2.19 (×2) Å. The sheet bends by 0.9 Å across the cell. Its moments are opposed (a broken-symmetry state), so this isn't a true gap between multiplets."}]}, {"charge": 0, "method": "HSE06", "net_spin_μB": 1, "structure": "One Hg lies 1.49 Å along the normal from a site of B, with 3 N at 2.08 (×2) and 2.18 Å. The sheet bends by 1.1 Å across the cell.", "largest_moments_μB": ["N 0.55", "Hg 0.12", "N 0.08"], "Bader_charges_e": ["Hg +0.91"], "one_electron_levels_in_the_gap_eV": {"HSE06": ["0.35: up, filled, 76% on N, 12% on B, 12% on Hg", "2.92: up, empty, 68% on Hg, 25% on N, 7% on B", "0.63: down, filled, 74% on N, 14% on Hg, 13% on B", "1.86: down, empty, 75% on N, 13% on B, 13% on Hg", "3.05: down, empty, 68% on Hg, 25% on N, 7% on B"], "r²SCAN+rVV10 with spin–orbit coupling": ["0.38: filled", "0.57: filled", "1.08: empty", "1.98: empty", "2.16: empty"]}, "nearest_atoms": ["Hg 0.00 -0.02 -2.44", "N -0.01 1.73 -1.13", "N 1.57 -0.84 -1.36", "N -1.55 -0.82 -1.30", "B 1.30 2.22 -0.77", "B -1.30 2.22 -0.76", "B -1.31 -2.17 -0.89", "B 1.33 -2.17 -0.91", "B -2.60 -0.01 -0.81", "B 2.60 -0.02 -0.85", "N -2.53 1.46 -0.71", "N 2.53 1.45 -0.74", "N 0.00 -2.85 -0.86"], "next_states_found": [{"higher_by_eV": {"HSE06": 0.22}, "net_spin_μB": 3, "structure": "One Hg lies 1.96 Å along the normal from a site of B, with 3 N at 2.39 Å. The sheet bends by 0.6 Å across the cell."}]}, {"charge": -1, "method": "HSE06", "net_spin_μB": 0, "structure": "One Hg lies 1.45 Å along the normal from a site of B, with 3 N at 2.11 Å. The sheet bends by 1.2 Å across the cell.", "Bader_charges_e": ["Hg +0.84"], "one_electron_levels_in_the_gap_eV": {"HSE06": ["0.42 (×2): filled, 81% on N, 14% on B, 5% on Hg", "0.73: filled, 83% on N, 12% on B, 6% on Hg", "1.60 (×2): filled, 70% on N, 18% on Hg, 12% on B", "4.30: empty, 68% on Hg, 24% on N, 8% on B"], "r²SCAN+rVV10 with spin–orbit coupling": ["0.43 (×4): filled", "0.75 (×2): filled", "1.62 (×2): filled", "1.79 (×2): filled", "3.44 (×2): empty"]}, "charge_correction_eV": 0.89, "nearest_atoms": ["Hg 0.00 0.00 2.55", "N 1.56 -0.90 1.45", "N 0.00 1.80 1.45", "N -1.56 -0.90 1.45", "B -1.25 2.25 0.98", "B 1.32 -2.20 0.97", "B 2.57 -0.04 0.97", "B 1.25 2.25 0.97", "B -2.57 -0.04 0.98", "B -1.32 -2.20 0.97"], "next_states_found": [{"higher_by_eV": {"HSE06": 0.76}, "net_spin_μB": 2, "structure": "One Hg lies 1.94 Å along the normal and 0.08 Å sideways from a site of B, with 1 N at 2.20 Å. From it, that site's other neighbours are 2 N at 2.48 Å. The sheet bends by 0.8 Å across the cell."}]}, {"charge": -2, "method": "HSE06", "net_spin_μB": 1, "structure": "One Hg lies 1.84 Å along the normal from a site of B, with 3 N at 2.28 Å. The sheet bends by 1.2 Å across the cell.", "largest_moments_μB": ["Hg 0.76"], "Bader_charges_e": ["Hg +0.33"], "one_electron_levels_in_the_gap_eV": {"HSE06": ["0.06: up, filled, 83% on N, 17% on B", "0.32: up, filled, 83% on N, 17% on B", "0.40 (×2): up, filled, 80% on N, 19% on B", "1.40 (×2): up, filled, 71% on N, 20% on B, 10% on Hg", "1.76: up, filled, 80% on N, 14% on B, 6% on Hg", "2.78 (×2): up, filled, 75% on N, 13% on B, 11% on Hg", "3.68: up, filled, 71% on Hg, 22% on N, 7% on B", "0.06 (×2): down, filled, 83% on N, 17% on B", "0.32: down, filled, 83% on N, 17% on B", "0.42 (×2): down, filled, 80% on N, 19% on B", "1.52 (×2): down, filled, 71% on N, 21% on B, 8% on Hg", "1.83: down, filled, 81% on N, 15% on B", "2.94 (×2): down, filled, 75% on N, 13% on B, 13% on Hg", "5.35: down, empty, 69% on Hg, 21% on N, 10% on B"], "r²SCAN+rVV10 with spin–orbit coupling": ["0.09 (×3): filled", "0.34 (×2): filled", "0.43 (×4): filled", "1.42 (×2): filled", "1.52 (×2): filled", "1.78: filled", "1.84: filled", "2.83: filled", "2.96 (×2): filled", "3.12: filled", "3.27: filled", "4.53: empty"]}, "charge_correction_eV": 3.81, "nearest_atoms": ["Hg 0.00 0.00 2.85", "N 1.45 -0.84 1.31", "N -1.46 -0.84 1.31", "N 0.00 1.68 1.32", "B 1.30 -2.16 0.91", "B 2.52 -0.04 0.91", "B -1.30 -2.16 0.91", "B 1.22 2.20 0.91", "B -2.52 -0.04 0.91", "B -1.22 2.20 0.91"]}], "lowest_neutral_shapes_of_the_search": [{"method": "r²SCAN+rVV10, roughly, in the small cell", "above_the_lowest_eV": 0.0, "net_spin_μB": 1, "structure": "One Hg lies 1.52 Å along the normal from a site of B, with 3 N at 2.09 and 2.15 (×2) Å. The sheet bends by 0.7 Å across the cell."}, {"method": "r²SCAN+rVV10, roughly, in the small cell", "above_the_lowest_eV": 0.04, "net_spin_μB": 3, "structure": "One Hg lies 1.92 Å along the normal from a site of B, with 3 N at 2.38 Å. The sheet bends by 0.3 Å across the cell."}, {"method": "r²SCAN+rVV10, roughly, in the small cell", "above_the_lowest_eV": 0.32, "net_spin_μB": 1, "structure": "One Hg lies 1.92 Å along the normal and 0.12 Å sideways from a site of B, with 2 N at 2.29 Å. From it, that site's other neighbours are 1 N at 2.76 Å. The sheet bends by 0.3 Å across the cell."}], "run_times": ["r²SCAN+rVV10 single point in our DFT code (50 atoms): 9 s on 4 vCPUs (AMD EPYC).", "r²SCAN+rVV10 rough relaxations of the search, up to eight in turn, in our DFT code, 20 runs (50 atoms): 28 to 2,869 s each on 4 vCPUs (AMD EPYC 9755).", "relaxations with a learned potential, and not DFT (50 atoms): 9 s on one shared H100.", "r²SCAN+rVV10 single point in our DFT code, 6 runs (162 atoms): 28 to 156 s each on 16 vCPUs (AMD EPYC, AMD EPYC 9755).", "r²SCAN+rVV10 relaxation in our DFT code, 13 runs (162 atoms): 124 to 789 s each on 16 vCPUs (AMD EPYC 9755).", "HSE06 single point in our DFT code (162 atoms): 16 s on one H200.", "HSE06 relaxation in our DFT code, 12 runs (162 atoms): 16 to 85 s each on one H100.", "HSE06 search for a lower electronic state in our DFT code, 4 runs (162 atoms): 27 to 39 s each on one H100.", "r²SCAN+rVV10 search for a lower electronic state in our DFT code, 5 runs (162 atoms): 193 to 332 s each on 16 vCPUs (AMD EPYC 9755).", "screened hybrid single point in our DFT code (162 atoms): 33 s on one H200.", "screened hybrid single point with a search for a lower electronic state in our DFT code, 4 runs (162 atoms): 44 to 110 s each on one H100.", "rev-vdW-DF2 single point in our DFT code (162 atoms): 27 s on 16 vCPUs (AMD EPYC).", "rev-vdW-DF2 relaxation with a search for a lower electronic state in our DFT code, 4 runs (162 atoms): 128 to 704 s each on 16 vCPUs (AMD EPYC 9755).", "r²SCAN+rVV10 spin–orbit single point in our DFT code (162 atoms): 14 s on one H200.", "r²SCAN+rVV10 spin–orbit single point with a search for a lower electronic state in our DFT code, 4 runs (162 atoms): 19 to 36 s each on one H100."]}